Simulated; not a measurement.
{"formula": "Cu6TaNbS8", "space_group": "P-4m2", "property": "refractive index and optical absorption", "method": {"name": "r²SCAN by independent particles, moved to HSE06's gap, without excitons, local fields, phonons or spin–orbit coupling", "program": "dft", "known_error": "In our tests on 54 crystals with direct gaps over 1.2 eV, it missed the refractive index measured below the gap by 3% on average, while Abbe numbers were about a quarter too high, and absorption near the edge was often only half the measured."}, "notes": ["The onsets share the error of HSE06's gap. In our tests on nine compounds of Cu with an early transition metal, HSE06 was usually too wide, by 0.3 eV on average, and in two such oxides of Ag it was within 0.25.", "The remaining notes are on the crystal's structure and ground state.", "r²SCAN puts Cu's and Ag's filled d levels too high, so such a compound's gap is typically 0.6 to 1.1 eV too narrow, and can close."], "caution": "Some of these results are doubtful; see the notes after them.", "values": {"refractive_index_at_long_wavelengths": 2.51, "electronic_permittivity": 6.31, "refractive_index_at_589_nm": 2.7, "birefringence_at_long_wavelengths": 0.0, "birefringence_at_589_nm": 0.0, "abbe_number": null, "onset_of_direct_absorption_at_1_per_μm_eV": 3.19, "onset_above_band_gap_eV": 0.5, "onset_of_direct_absorption_at_10_per_μm_eV": 3.34, "direct_absorption_at_589_nm_per_μm": 0, "efficiency_of_an_ideal_solar_cell_0.5_μm_thick_by_direct_absorption_percent": 3.1}, "structure": {"cell": {"a": 7.763, "c": 5.489}, "sites": [["Cu", "1a", 0, 0, 0], ["Cu", "1b", 0.5, 0.5, 0], ["Cu", "4i", 0.2495, 0.2495, 0.5], ["Ta", "1c", 0.5, 0.5, 0.5], ["Nb", "1d", 0, 0, 0.5], ["S", "4j", 0.243, 0, 0.2569], ["S", "4k", 0.2574, 0.5, 0.2575]], "relaxed_in": "r²SCAN", "starting_structure": "a calculated one from the Materials Project"}, "ground_state": {"method": "r²SCAN", "program": "dft", "energy_above_hull_meV_per_atom": 0, "magnetic_order": "none"}, "notes_on_the_results": {"notes": ["Every transition is moved up by 0.82 eV, which makes the least direct gap 2.74 eV, as in HSE06. The band gap in HSE06 is 2.68 eV, and without phonons nothing is absorbed between the two.", "The transition across r²SCAN's least direct gap, at Z, is weak: its Kane energy 2|p|²/m is 0.03 eV, as a mean over polarisations (0.04 across c and 0.00 along c). That is summed over the 3 transitions within about 0.03 eV of the lowest. The first transition at that point whose mean Kane energy is 1 eV or more lies 1.14 eV higher.", "Direct absorption that is under 1 per μm, but can still matter in a thick piece, begins at the least direct gap of 2.74 eV.", "The polarisations' onsets lie close together: their spread, from where one reaches 1 per μm to where all do, is 0.03 eV.", "Up to 10 eV, the mean ε₂, smoothed, has peaks of 12 at 4.6 eV, 8.3 at 7.2 eV, 5.7 at 8.5 eV and 5.4 at 9.6 eV.", "The index rises by 0.1729 from 656 to 486 nm, for an Abbe number of 9.8, which doesn't count, since the crystal absorbs at or near those wavelengths.", "Sunlight (AM1.5G) offers 4.1 mA/cm² above the band gap of 2.68 eV, of which a film 500 nm thick on a mirror, with no reflection at its front, absorbs 1.4 by direct transitions. With only the radiative loss of a perfect absorber with that gap, a film's efficiency would be 3.1%."]}, "run_times": {"this_property": ["HSE06 single point with band energies (16 atoms, 45 k-points, bands at 6 k-points): 42 s on 16 vCPUs (AMD EPYC).", "r²SCAN single point with independent-particle optics, 2 runs (16 atoms, 48 k-points): 43 s (1 k-point for the optics, 37 empty bands) and 7.3 min (74 empty bands) on 4 vCPUs (AMD EPYC).", "Together these used 43 vCPU-minutes."]}}